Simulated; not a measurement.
{"formula": "WFe3Pd12", "space_group": "P4/mmm", "property": "magnetic ground state among collinear orders", "method": {"name": "r²SCAN", "program": "dft", "known_error": "On metals of V to Ni other than oxides and halides in our tests, it told rightly whether a magnet has a net moment or is an antiferromagnet in 82 of 96, made strong magnets' net moments 14% too large on average, and gave moments to 13 of 22 that have no magnetic order. Its competing phases and elements may have used any of our builds. Put on one zero, their energies agreed within 0.13 meV per atom in nine of ten, but about one magnetic run in fifty ended in another state."}, "notes": ["The moments are spins alone, and a site's is that within a sphere whose radius is about 0.4 of its atom's shortest bond.", "A label such as Fe1 counts that element's sites, in the structure's order.", "The values with spin–orbit coupling rest on a further run, with no atom moved and the spins started along c. All the others leave it out.", "r²SCAN puts the magnetic metals Cr, Fe and Co too low in energy beside many of their compounds, so one that has been made can seem unstable, most of all where that element is among its competing phases.", "Plain r²SCAN's moments in the antiferromagnetic metals that we tested were about right where the measured ones are large, but 1 to 2 μB too high where those are about 2 μB or less. Plain r²SCAN also gives moments, small or large, to many metals that have no magnetic order."], "caution": "Some of these results are doubtful; see the notes after them.", "structure": {"cell": {"a": 3.865, "c": 15.591}, "sites": [["W", "1a", 0, 0, 0], ["Fe", "1b", 0, 0, 0.5], ["Fe", "2g", 0, 0, 0.2581], ["Pd", "1c", 0.5, 0.5, 0], ["Pd", "1d", 0.5, 0.5, 0.5], ["Pd", "2h", 0.5, 0.5, 0.2486], ["Pd", "4i", 0, 0.5, 0.1224], ["Pd", "4i", 0, 0.5, 0.3747]], "relaxed_in": "r²SCAN", "starting_structure": "a calculated one from the Alexandria database"}, "values": {"magnetic_order": "antiferromagnetic", "kind_of_order_is_decided_in_this_method": true, "net_moment_μB_per_formula_unit": 0.0, "site_moments_μB": {"Fe1": [3.65, -3.65], "Fe2": [3.62, -3.62], "Pd5": [0.2, -0.2, 0.0]}, "with_spin_orbit": {"sizes_of_spin_moments_μB": {"Fe": 3.63, "Pd": {"from": 0.0, "to": 0.2}}}, "without_it_on_the_same_k_points": {"sizes_of_spin_moments_μB": {"Fe": 3.63, "Pd": {"from": 0.0, "to": 0.2}}}, "list_of_orders": [{"order": "the ground state's order (spins opposed in none of the Fe1–Fe2 pairs at 3.78 Å, half of the Fe1–Fe1 pairs at 3.87 Å and none of the Fe2–Fe2 pairs at 8.00 Å)", "energy_meV_per_magnetic_atom": -10.9}, {"order": "spins opposed in all of the Fe1–Fe2 pairs at 3.78 Å, none of the Fe1–Fe1 pairs at 3.87 Å and none of the Fe2–Fe2 pairs at 8.00 Å", "energy_meV_per_magnetic_atom": -7.9}, {"order": "spins opposed in none of the Fe1–Fe2 pairs at 3.78 Å, half of the Fe1–Fe1 pairs at 3.87 Å and all of the Fe2–Fe2 pairs at 8.00 Å", "energy_meV_per_magnetic_atom": -7.0}, {"order": "parallel spins", "energy_meV_per_magnetic_atom": 0}]}, "ground_state": {"method": "r²SCAN", "program": "dft", "energy_above_hull_meV_per_atom": 31}, "notes_on_the_results": {"notes": ["By their coarse meshes of k-points, the list's energies can be several meV off.", "Spins are parallel out to 3.77 Å, and opposed in half of the Fe1–Fe1 pairs at 3.86 Å and in half of the Fe2–Fe2 pairs at 3.86 Å. The spins form alternating (100) layers, 3.9 Å apart.", "This is the lowest state found from 16 collinear starts. The list's distances and energies, per Fe, are from rougher runs with fewer k-points, on the structure relaxed from parallel spins. With the two compared states relaxed and with the full k-points, this state lies 14.5 meV per Fe below parallel spins. The list leaves out further states, from −0.1 up.", "In its magnetic order, a distortion strains the crystal by up to 0.4%, which is averaged out in the structure that is given."]}}